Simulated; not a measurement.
{"material": "amorphous Hf₅₁Zr₂₅Al₁₄Ti₁₀ oxide", "nominal_atomic_percent": {"Al": 4.78, "Hf": 17.41, "O": 65.87, "Ti": 3.41, "Zr": 8.53}, "how_its_cells_were_made": "The learned potential PET-MAD-S 1.6 cooled 6 melts of about 99 atoms (starting temperature 3900 to 4400 K) at 86 to 96 K/ps, with its pressure corrected to DFT's, to 45% of their starting temperature, and then to 300 K in a few ps. VASP, in r²SCAN+rVV10 without spin, then relaxed each glass's atoms and volume at 0 K. Springs kept the hot anions from pairing. So fast a quench leaves more disorder than a real glass has, and the composition may really crystallise or unmix.", "cell": "Number 6 of 6. One cell's values scatter about the glass's.", "atoms_in_the_cell": {"Al": 4, "Hf": 18, "O": 66, "Ti": 3, "Zr": 9}, "structure": {"method": "A learned potential's quench, last relaxed in r²SCAN+rVV10 by our DFT code.", "cubic_cell_side_angstrom": 10.53, "positions_angstrom": {"Al": [[4.56, 7.88, 0.75], [2.8, 1.3, 6.87], [0.02, 6.75, 1.68], [7.03, 10.04, 1.04]], "Hf": [[3.78, 1.0, 2.38], [5.28, 10.31, 8.32], [2.67, 2.97, 9.79], [2.19, 7.02, 9.53], [7.3, 7.82, 9.55], [5.31, 9.44, 4.6], [5.02, 7.08, 7.05], [2.02, 10.4, 10.26], [7.4, 4.76, 5.08], [5.19, 4.9, 10.19], [5.65, 3.35, 7.36], [8.08, 7.69, 3.01], [9.53, 9.95, 8.74], [6.87, 2.05, 10.02], [10.12, 2.15, 0.38], [3.62, 3.3, 4.7], [8.89, 2.63, 7.51], [1.57, 8.48, 6.68]], "O": [[6.92, 0.14, 4.77], [8.78, 3.75, 0.69], [4.79, 3.04, 9.27], [5.08, 5.27, 8.05], [1.08, 3.54, 0.67], [6.03, 0.17, 10.17], [9.35, 0.71, 7.05], [3.44, 0.46, 8.52], [1.66, 7.72, 4.76], [10.13, 8.95, 6.72], [2.1, 1.96, 5.29], [3.58, 4.86, 3.32], [10.46, 10.51, 0.26], [5.51, 8.16, 8.77], [10.45, 1.55, 2.25], [3.98, 6.51, 10.32], [6.95, 6.43, 6.42], [2.23, 4.72, 5.58], [4.41, 7.41, 5.14], [10.07, 3.95, 8.64], [0.48, 6.42, 6.77], [5.28, 9.26, 6.58], [0.49, 4.07, 3.49], [3.37, 1.37, 0.45], [5.03, 2.18, 3.61], [7.93, 8.97, 7.88], [7.12, 5.91, 3.45], [5.31, 4.58, 5.32], [7.09, 5.78, 10.1], [2.32, 2.79, 7.77], [10.36, 3.16, 6.17], [8.48, 9.6, 2.38], [2.03, 10.38, 1.89], [3.19, 8.76, 10.52], [8.74, 6.38, 1.34], [6.17, 8.14, 3.45], [1.01, 8.95, 8.91], [3.86, 7.64, 2.36], [5.72, 0.11, 2.31], [0.56, 8.46, 1.78], [8.38, 8.32, 4.93], [3.55, 10.03, 3.83], [7.51, 3.59, 3.27], [2.53, 2.57, 2.95], [8.34, 9.33, 10.32], [1.54, 6.09, 2.41], [3.01, 7.41, 7.7], [4.36, 2.17, 6.36], [7.41, 3.12, 6.2], [5.66, 5.7, 1.62], [9.91, 6.91, 3.4], [9.2, 5.53, 5.4], [6.24, 3.46, 0.84], [6.39, 1.39, 7.97], [0.16, 10.19, 4.03], [0.4, 6.39, 10.47], [2.19, 5.03, 8.99], [8.83, 1.46, 9.35], [7.76, 1.26, 1.26], [6.28, 8.33, 0.83], [2.27, 10.2, 6.42], [3.49, 4.19, 0.76], [7.39, 3.6, 8.69], [8.9, 6.8, 8.63], [8.93, 1.56, 4.35], [1.11, 1.62, 9.58]], "Ti": [[7.31, 4.74, 1.76], [10.3, 10.18, 2.16], [2.18, 4.29, 2.05]], "Zr": [[7.04, 1.57, 3.25], [9.2, 5.28, 9.92], [4.98, 6.26, 3.54], [2.22, 8.59, 3.04], [0.4, 2.23, 4.23], [0.64, 5.82, 4.57], [1.2, 4.39, 7.3], [8.97, 10.25, 5.29], [8.92, 7.22, 6.65]]}}, "density": {"method": "The volume that VASP's r²SCAN+rVV10 gave after the learned potential's quench.", "known_error": "It was 4% from the measured density (root mean square) in 45 oxide glasses and dense films.", "g_per_cm3": 7.6}, "thermal_conductivity": {"method": "Calculated by the harmonic theory of Allen and Feldman, in r²SCAN+rVV10 without spin, by our plane-wave PAW DFT code. That relaxed the cell's atoms again at its volume, to 0.003 eV/Å, and found its force constants by perturbation theory, at 500 eV and Γ. They were interpolated to 4×4×4 wavevectors, with the long-ranged forces of the Born charges. A mode's diffusivity sums its couplings to the others by the heat flux, and we gave that sum's delta function a Gaussian's standard deviation of 1.2 meV, which is four spacings of the lower half of the modes. The modes have Bose–Einstein statistics, and the structure is frozen at every temperature. Anharmonicity, the long free paths of sound waves, any electrons' heat and a film's interfaces are left out.", "known_error": "It usually reads low, and it failed its check on films. For about 55 bulk oxide glasses at room temperature, it gave a median 0.8 of the measured value, and 0.65 to 1.1 for eight in ten. About a quarter of those were measured as diffusivities, which we multiplied by our own heat capacities. For 19 oxide and nitride films the median was 0.8 too, but that range was 0.5 to 1.6, and it predicted the changes between one laboratory's films no better than assuming none. In–Zn and In–Ga–Zn oxides read 0.45 to 0.75, and no oxide of Hf or Zr could be checked. Other temperatures are nearly unchecked, and the cold values can be much lower still, as Si₃N₄'s was at 100 K.", "at_300_k_w_per_m_k": 0.956, "along_x_y_and_z_at_300_k_w_per_m_k": [0.918, 0.963, 0.987], "by_temperature_w_per_m_k": {"100 K": 0.446, "150 K": 0.634, "200 K": 0.777, "250 K": 0.881, "300 K": 0.956, "400 K": 1.05, "500 K": 1.1, "600 K": 1.13}}, "dielectric_response": {"method": "Perturbation theory in r²SCAN+rVV10 by our DFT code, on a shifted 2×2×2 mesh, with the ions' part from the harmonic modes at Γ. One soft mode can dominate that part in a cell.", "known_error": "These weren't themselves checked against measurements. In 356 oxide cells both constants were a median 2% above those of a method in VASP, whose static constant erred by about 25% against measured oxides. That one was 1.6 to 1.8 times too high for five of nine films with much La or Zr, and only 0.4 to 0.6 of the four highest measured constants, those of Nb₂O₅, SrTa₂O₆, LaLuO₃ and a bismuth borate.", "electronic_dielectric_constant": 4.56, "static_dielectric_constant": 22.0, "mean_born_charges_e": {"Al": 3.24, "Hf": 4.99, "O": -2.49, "Ti": 4.95, "Zr": 5.18}}, "run_times": ["r²SCAN+rVV10 relaxation, perturbation theory with a field and Allen–Feldman sums in our DFT code (100 atoms): 679 s on 16 vCPUs (AMD EPYC)."]}